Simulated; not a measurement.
{"formula": "Y4Rh7P6", "space_group": "Im-3m", "property": "orbital make-up of the electronic states", "method": {"name": "r²SCAN, with Löwdin's projections of the states", "program": "our DFT code", "known_error": "In our tests on 61 crystals, our DFT code and VASP agreed within 0.05 eV on a centre and 1 point on a share nine times in ten, but another choice of orbitals often changes a share by 10 to 60% of itself, and typically moves a centre by 0.1 eV, or by 0.3 for an early metal's d and 0.7 for a metal's p."}, "notes": ["Our DFT code projects the states on free atoms' orbitals, made orthogonal by Löwdin's method, and our own script averages over energy, so counts and shares are approximate.", "A shell's centre is the mean energy of the middle 80% of its filled states, over all its element's atoms, and its marks are the means around their 10% and 90% points. Its count includes its share of the bonds, so a formally empty shell has one too.", "Energies are from the Fermi level, and states are counted down to −12 eV, or −17 for Y 4d and P 3p. A shell may have gaps between its marks, so its centre is a mean and needn't be a level. Weight in a distant band can pull a mark far out, and the centre too.", "Densities of states are of both spins, and are converged to about 5%, except beside narrow peaks and in dips. Those at the Fermi level are averaged over about 0.1 eV, so beside a steep edge they take in its tail.", "The rest of the states lies in shells that aren't named, such as most elements' outer s, or in no orbital, as between the atoms. Most metals' empty p shells aren't projected on, so their neighbours' counts and shares take in part of that weight.", "The d shell of Y is wide enough to take in part of the neighbours' states, so its weight in the filled states and at the Fermi level can be too high."], "values": {"filled_shells": {"Y 4d": {"electrons_per_atom": 2.2, "centre_eV": -3.81, "lower_mark_eV": null, "upper_mark_eV": -0.9}, "Rh 4d": {"electrons_per_atom": 8.3, "centre_eV": -3.39, "lower_mark_eV": -5.8, "upper_mark_eV": -1.5}, "P 3p": {"electrons_per_atom": 3.6, "centre_eV": -4.75, "lower_mark_eV": -6.7, "upper_mark_eV": -1.7}}, "states_at_the_fermi_level_per_eV_per_atom": 0.4, "mean_states_per_eV_per_atom_in_ranges_from_the_fermi_level": {"−1.5 to 0 eV": 0.37, "−0.3 to 0 eV": 0.33, "0 to 0.3 eV": 0.51, "0 to 1.5 eV": 0.48}, "shares_at_the_fermi_level_percent": {"Rh 4d": 55, "P 3p": 22, "Y 4d": 15, "the rest": 8}, "states_at_the_fermi_level_per_eV_per_atom_of_its_element": {"Y 4d": 0.26, "Rh 4d": 0.54, "P 3p": 0.25}}, "structure": {"cell": {"a": 8.167}, "sites": [["Y", "8c", 0.25, 0.25, 0.25], ["Rh", "2a", 0, 0, 0], ["Rh", "12d", 0.25, 0, 0.5], ["P", "12e", 0.3263, 0, 0]], "relaxed_in": "r²SCAN", "starting_structure": "a calculated one from the Alexandria database"}, "ground_state": {"method": "r²SCAN", "program": "our DFT code", "energy_above_hull_meV_per_atom": 96, "magnetic_order": "none"}, "notes_on_the_results": {"notes": ["Part of Y 4d lies far down, among the s bands, which pull its lower mark down to −9.1 eV, so that isn't given as a value.", "Within 1.5 eV of the Fermi level the density of states, per eV and atom and averaged over about 0.1 eV, is highest (0.64) at +0.70 eV. It stays above half of that from −0.23 to +1.48 eV. Within 1.5 eV of the Fermi level it is lowest (0.25) at −1.10 eV."]}, "run_times": {"this_property": ["Our DFT code, r²SCAN single point with density of states (17 atoms, 6×6×6 k-mesh, 12×12×12 k-mesh for the density of states): 18 s on 16 vCPUs (Intel Xeon)."]}}